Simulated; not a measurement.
{"material": "amorphous SiO₂/largely crystalline HfO₂ with an oxide layer of 75% Dy and 25% La", "family": "dipole layers between amorphous silica and largely crystalline hafnia", "design": {"dopant": "La", "codopant": "Dy", "share": 75}, "added_cations_1e14_per_cm2": {"Dy": 5.44, "La": 1.81}, "method": "Learned potentials made this structure. NEP89 quenched the two films, and PET-MAD relaxed them, and then, with every mass set to 25 u, melted the middle of the stack at 5000 K, held it at 3200 K for 4.5 ps, cooled it to 1400 K in 9 ps and then to 100 K, and relaxed it. r²SCAN in our DFT code at 500 eV (PAW, Γ point, dipole correction) then relaxed it for up to 12 steps, towards 0.12 eV/Å. Atoms tagged 0 stayed where the potentials put them, and those tagged 2 moved as one body. The undoped stacks' and crystalline oxides' values were calculated beforehand in our DFT code, with the same PAW files. A threshold shift is the vacuum step of a blank, which is the same stack with a layer of HfO₂, less this stack's. The learned potential is poor for open 4f shells, so it melted Y in place of Dy, and only the DFT relaxation tells the two apart. There Dy is trivalent, with its 4f electrons held in the core, so their levels are left out of the gap.", "check_against_measurements": "This method missed its check: for six elements, differences between mean shifts were 0.32 V off, where 0.25 was allowed and predicting no change gives 0.44. That supports a large change's direction, and not its size. The other quantities are unchecked. Measured with Dy alone, in other stacks: about −0.25 V from a 1 nm cap, of which an unknown share reached the interface (Van Elshocht et al., Journal of Vacuum Science and Technology B 27, 209, 2009).", "limits": "There is no silicon channel, gate metal or fixed charge, and the layer was put at the interface by hand. The potentials have no explicit long-range electrostatics. PET-MAD's energies favour large dipoles more than r²SCAN's do, so it probably exaggerates differences between layers. The slab's free faces can set its gap. The melt's height is fixed by an assumed volume for each oxide, which the added thickness mostly repeats.", "note": "This is one small glass. Its step scatters from glass to glass by 0.6 to 1.2 V, depending on the layer, so only the mean of many is a prediction. A state's shares are as our DFT code divides it among the atoms, and another division would give other shares.", "caution": "Some of these results are doubtful; see the notes after them.", "zero_of_the_shifts": "The blank only adds HfO₂ to HfO₂, which should shift nothing, yet its vacuum step lies 0.26 ± 0.05 V from that of the stack with no layer, for an unknown cause. So the zero of these shifts is unsure by about that much, and those from the blank were mostly more negative than the measured ones.", "threshold_shift_of_all_cells_V": {"mean": -0.403, "standard_error": 0.076, "cells": 128, "mean_from_the_stack_with_no_layer": -0.138}, "r2SCAN": {"vacuum_step_hafnia_less_silica_eV": -0.55, "slab_gap_eV": 3.797, "highest_filled_state_shares": {"Si": 0.02, "O": 0.94, "Hf": 0.0, "Dy": 0.02, "La": 0.02}, "lowest_empty_state_shares": {"Si": 0.01, "O": 0.11, "Hf": 0.02, "Dy": 0.0, "La": 0.86}, "threshold_shift_V": -0.99, "largest_force_left_eV_per_angstrom": 0.089, "dopants": {"Dy": {"effective_coordination_number": 5.25, "oxygen_bond_angstrom": 2.26, "share_of_its_oxygens_on_Si": 0.41, "share_of_its_oxygens_on_Hf": 0.7}, "La": {"effective_coordination_number": 4.52, "oxygen_bond_angstrom": 2.372, "share_of_its_oxygens_on_Si": 0.7, "share_of_its_oxygens_on_Hf": 0.3}}, "Si_O_Si_bridges": 39, "oxygens_on_one_Si": 18, "O_O_bonds": 0}, "structure_from_the_learned_potentials": {"cell_angstrom": [10.5, 10.5, 30.0], "elements": "Si O Si O O O O Si Si Si O Si Si O O O O O Si O O O Si Si O O Si O O Si Si O Si O O O O O Si O O Si O O O O O Si Si O O O O Si Si O O O O O O Si Si O O O O Si O Si O O O Hf Hf O Hf Hf O Hf Hf O O O O O O O O O Hf Hf Hf O O O O O O O Hf Hf Hf Hf O O O O Hf O O O Hf O O Hf O O O O O Hf O O O O O Hf O O O O Hf O Hf Hf Hf Hf O O O O O Hf O O O Dy O Dy O O O O O O La Dy Dy O La Dy O Dy", "tags": "11111001000011011001110101010110000100111000010100101100000111001011101122211121121121111122211112121112121211111212221211212212111211111211122111111111111111111111", "positions_angstrom": [[6.304, 6.245, 9.917], [8.966, 7.233, 12.805], [8.037, 2.11, 16.144], [2.239, 9.436, 12.422], [6.943, 0.548, 9.552], [4.228, 0.771, 6.243], [3.615, 0.023, 8.598], [0.624, 5.479, 9.988], [8.544, 1.323, 6.359], [1.654, 8.799, 6.863], [7.317, 7.693, 6.34], [6.32, 3.353, 6.395], [3.193, 6.185, 14.613], [7.939, 2.84, 10.194], [10.498, 6.438, 8.784], [6.238, 4.78, 10.525], [10.083, 5.103, 11.093], [3.289, 8.769, 6.694], [4.272, 9.977, 7.212], [6.986, 7.161, 11.086], [9.328, 1.539, 12.556], [10.125, 9.617, 12.672], [1.027, 1.058, 6.074], [6.693, 2.249, 9.41], [3.034, 5.487, 8.26], [5.292, 2.408, 10.238], [7.544, 6.204, 6.983], [0.79, 7.747, 13.958], [8.376, 9.32, 8.223], [2.109, 8.729, 13.871], [5.107, 3.751, 11.104], [3.107, 3.1, 7.369], [0.102, 6.146, 7.204], [7.594, 2.522, 5.81], [7.888, 10.376, 5.943], [9.55, 2.465, 16.401], [9.104, 5.886, 6.676], [1.35, 9.315, 8.405], [2.567, 0.423, 11.828], [9.383, 10.453, 10.428], [7.602, 0.447, 16.114], [2.081, 4.222, 7.904], [1.308, 1.248, 7.68], [0.946, 4.78, 6.897], [2.177, 1.953, 5.296], [4.173, 0.357, 11.669], [8.712, 1.345, 8.003], [7.429, 6.777, 12.676], [7.343, 9.203, 6.943], [6.665, 4.953, 6.402], [7.58, 2.692, 14.683], [1.139, 9.95, 5.816], [3.357, 7.706, 14.04], [3.362, 5.826, 9.825], [8.544, 0.18, 9.127], [5.803, 9.532, 7.335], [6.145, 2.661, 7.873], [0.892, 7.412, 6.555], [7.179, 6.339, 8.562], [3.721, 4.511, 10.727], [1.238, 4.062, 9.302], [9.006, 0.089, 12.03], [2.012, 0.276, 8.791], [4.918, 3.121, 5.558], [1.975, 6.355, 10.463], [10.025, 1.533, 5.714], [1.844, 0.643, 10.348], [9.823, 8.322, 13.628], [5.17, 3.456, 12.668], [3.613, 2.255, 6.069], [4.728, 6.807, 9.817], [9.014, 9.007, 14.828], [2.003, 9.736, 22.855], [9.009, 8.065, 23.985], [0.27, 5.628, 22.377], [9.419, 2.449, 19.702], [8.911, 2.676, 21.759], [6.164, 4.16, 14.585], [9.018, 4.639, 22.882], [2.301, 2.68, 17.644], [5.656, 7.459, 20.128], [7.26, 6.82, 24.113], [6.62, 5.008, 16.313], [8.899, 7.734, 18.186], [5.507, 1.673, 23.56], [5.791, 10.391, 18.18], [4.334, 9.074, 20.268], [1.117, 4.44, 17.865], [2.118, 1.584, 12.85], [7.301, 1.343, 21.656], [3.75, 0.337, 23.392], [7.251, 0.337, 23.404], [5.506, 8.073, 23.979], [9.167, 10.458, 18.679], [3.771, 3.757, 21.354], [6.852, 2.456, 17.231], [3.943, 3.792, 17.977], [3.762, 9.259, 24.695], [6.996, 8.198, 16.453], [9.01, 1.669, 23.575], [7.641, 9.524, 17.997], [5.388, 1.124, 16.425], [4.329, 0.512, 19.566], [3.77, 5.632, 22.375], [3.641, 6.49, 20.44], [2.009, 1.673, 23.557], [7.338, 6.34, 20.504], [1.998, 7.166, 22.178], [8.004, 6.349, 16.922], [3.768, 1.172, 21.523], [0.998, 0.925, 17.557], [8.482, 4.889, 18.351], [2.049, 2.77, 21.734], [5.52, 4.646, 22.872], [1.937, 2.89, 15.65], [0.249, 0.335, 23.402], [5.5, 7.165, 22.173], [3.759, 6.818, 24.116], [10.388, 3.552, 13.832], [0.255, 9.255, 24.704], [4.831, 2.678, 15.243], [0.276, 0.716, 19.518], [7.249, 9.258, 24.704], [1.764, 2.41, 19.655], [2.019, 4.643, 22.874], [0.26, 6.814, 24.122], [7.242, 3.81, 21.156], [7.275, 5.629, 22.375], [0.271, 3.806, 21.314], [7.502, 10.09, 12.463], [3.646, 0.978, 17.542], [5.508, 9.738, 22.843], [6.983, 9.255, 14.756], [7.227, 8.794, 19.858], [10.154, 4.277, 19.228], [9.124, 7.772, 20.179], [5.557, 2.728, 21.778], [2.006, 8.068, 23.984], [5.414, 2.215, 19.781], [2.594, 6.24, 16.119], [0.259, 1.197, 21.566], [9.012, 7.162, 22.177], [9.003, 9.732, 22.858], [2.304, 8.377, 20.367], [9.345, 6.07, 15.646], [6.451, 7.77, 13.499], [0.258, 8.962, 20.358], [8.95, 3.677, 12.173], [4.568, 5.379, 14.457], [3.265, 5.867, 18.17], [2.292, 10.301, 19.545], [5.265, 10.214, 15.084], [1.932, 9.811, 15.064], [5.465, 6.278, 18.518], [2.237, 7.85, 18.478], [7.339, 5.212, 13.086], [5.706, 9.554, 11.106], [3.185, 3.26, 13.809], [0.566, 4.829, 15.412], [2.145, 5.209, 13.833], [0.235, 1.429, 14.567], [6.243, 4.044, 18.604], [10.395, 6.071, 20.287], [2.196, 9.701, 17.222]]}, "structure_after_r2SCAN": {"cell_angstrom": [10.5, 10.5, 30.0], "elements": "Si O Si O O O O Si Si Si O Si Si O O O O O Si O O O Si Si O O Si O O Si Si O Si O O O O O Si O O Si O O O O O Si Si O O O O Si Si O O O O O O Si Si O O O O Si O Si O O O Hf Hf O Hf Hf O Hf Hf O O O O O O O O O Hf Hf Hf O O O O O O O Hf Hf Hf Hf O O O O Hf O O O Hf O O Hf O O O O O Hf O O O O O Hf O O O O Hf O Hf Hf Hf Hf O O O O O Hf O O O Dy O Dy O O O O O O La Dy Dy O La Dy O Dy", "tags": "11111001000011011001110101010110000100111000010100101100000111001011101122211121121121111122211112121112121211111212221211212212111211111211122111111111111111111111", "positions_angstrom": [[6.293, 6.332, 9.902], [8.906, 7.566, 12.739], [7.951, 2.472, 16.015], [2.092, 9.677, 12.304], [6.943, 0.572, 9.55], [4.228, 0.771, 6.243], [3.615, 0.023, 8.598], [0.632, 5.516, 9.995], [8.544, 1.323, 6.359], [1.654, 8.799, 6.863], [7.317, 7.693, 6.34], [6.32, 3.353, 6.395], [3.164, 6.506, 14.404], [7.938, 2.902, 10.159], [10.498, 6.438, 8.784], [6.281, 4.878, 10.548], [10.07, 5.212, 11.098], [3.289, 8.769, 6.694], [4.272, 9.977, 7.212], [6.955, 7.34, 11.0], [9.345, 1.804, 12.465], [10.075, 9.922, 12.798], [1.027, 1.058, 6.074], [6.71, 2.271, 9.398], [3.034, 5.487, 8.26], [5.317, 2.478, 10.223], [7.544, 6.204, 6.983], [0.723, 8.008, 13.98], [8.376, 9.32, 8.223], [2.017, 9.018, 13.772], [5.153, 3.825, 11.078], [3.107, 3.1, 7.369], [0.102, 6.146, 7.204], [7.594, 2.522, 5.81], [7.888, 10.376, 5.943], [9.443, 2.846, 16.33], [9.104, 5.886, 6.676], [1.35, 9.315, 8.405], [2.488, 0.662, 11.773], [9.361, 10.508, 10.451], [7.519, 0.811, 15.965], [2.081, 4.222, 7.904], [1.308, 1.248, 7.68], [0.946, 4.78, 6.897], [2.177, 1.953, 5.296], [4.095, 0.581, 11.663], [8.712, 1.345, 8.003], [7.379, 7.074, 12.607], [7.343, 9.203, 6.943], [6.665, 4.953, 6.402], [7.528, 3.022, 14.528], [1.139, 9.95, 5.816], [3.307, 8.036, 13.853], [3.362, 5.854, 9.811], [8.544, 0.18, 9.127], [5.803, 9.532, 7.335], [6.145, 2.661, 7.873], [0.892, 7.412, 6.555], [7.179, 6.339, 8.562], [3.74, 4.551, 10.727], [1.246, 4.093, 9.316], [8.992, 0.335, 12.026], [2.012, 0.276, 8.791], [4.918, 3.121, 5.558], [1.987, 6.391, 10.454], [10.025, 1.533, 5.714], [1.804, 0.802, 10.281], [9.742, 8.582, 13.68], [5.218, 3.565, 12.639], [3.613, 2.255, 6.069], [4.713, 6.838, 9.776], [8.905, 9.234, 14.876], [1.844, 10.168, 22.645], [8.85, 8.496, 23.775], [0.111, 6.06, 22.167], [9.287, 2.864, 19.499], [8.753, 3.102, 21.548], [6.077, 4.475, 14.506], [8.859, 5.07, 22.672], [2.204, 3.103, 17.457], [5.519, 7.882, 19.928], [7.1, 7.251, 23.903], [6.492, 5.397, 16.197], [8.746, 8.133, 18.011], [5.348, 2.104, 23.349], [5.672, 10.793, 18.013], [4.2, 9.494, 20.067], [1.001, 4.857, 17.639], [2.043, 1.862, 12.746], [7.142, 1.767, 21.448], [3.591, 0.768, 23.182], [7.092, 0.768, 23.194], [5.347, 8.504, 23.768], [9.058, 10.844, 18.464], [3.607, 4.192, 21.144], [6.734, 2.848, 17.049], [3.827, 4.206, 17.804], [3.602, 9.69, 24.485], [6.806, 8.558, 16.318], [8.85, 2.1, 23.365], [7.517, 9.91, 17.824], [5.287, 1.502, 16.268], [4.202, 0.932, 19.385], [3.61, 6.063, 22.165], [3.49, 6.927, 20.241], [1.849, 2.104, 23.347], [7.182, 6.752, 20.296], [1.839, 7.597, 21.968], [7.903, 6.742, 16.74], [3.616, 1.608, 21.319], [0.901, 1.31, 17.336], [8.369, 5.302, 18.174], [1.887, 3.201, 21.537], [5.361, 5.077, 22.662], [1.872, 3.278, 15.464], [0.089, 0.766, 23.192], [5.341, 7.596, 21.963], [3.6, 7.249, 23.906], [10.286, 3.878, 13.764], [0.096, 9.686, 24.494], [4.693, 3.06, 15.144], [0.145, 1.131, 19.31], [7.09, 9.689, 24.494], [1.595, 2.854, 19.443], [1.86, 5.074, 22.664], [0.101, 7.245, 23.912], [7.084, 4.233, 20.946], [7.115, 6.06, 22.165], [0.114, 4.234, 21.113], [7.479, 10.397, 12.483], [3.54, 1.393, 17.376], [5.349, 10.169, 22.633], [6.895, 9.614, 14.63], [7.105, 9.217, 19.698], [10.046, 4.681, 19.019], [9.0, 8.205, 19.995], [5.397, 3.162, 21.575], [1.846, 8.5, 23.774], [5.271, 2.643, 19.582], [2.607, 6.57, 15.919], [0.11, 1.619, 21.357], [8.853, 7.593, 21.967], [8.844, 10.164, 22.648], [2.167, 8.804, 20.173], [9.239, 6.442, 15.462], [6.374, 8.115, 13.347], [0.126, 9.398, 20.177], [8.813, 3.889, 12.154], [4.527, 5.704, 14.157], [3.144, 6.275, 18.003], [2.16, 10.734, 19.365], [5.195, 10.602, 14.91], [1.879, 10.144, 14.921], [5.313, 6.685, 18.337], [2.087, 8.266, 18.289], [7.277, 5.529, 13.054], [5.625, 9.727, 11.211], [3.113, 3.591, 13.612], [0.512, 5.242, 15.229], [2.089, 5.545, 13.644], [0.192, 1.768, 14.529], [6.132, 4.472, 18.43], [10.254, 6.493, 20.075], [2.133, 10.106, 17.064]]}, "notes_on_the_results": {"known_limit": "Where our DFT code holds a lanthanide's 4f shell in the core, it uses pslibrary's PAW files with an added f projector. That projector was set by agreement with VASP, so a repeat in VASP isn't wholly independent. "}, "run_times": ["melt and quench of 2 cells with the learned potential PET-MAD, 64 runs (164 atoms): 2,496 to 7,906 s each on 4 vCPUs (AMD EPYC, Intel Xeon).", "r²SCAN relaxation in our DFT code, 128 runs (164 atoms): 144 to 1,318 s each on 16 vCPUs (AMD EPYC, Intel Xeon).", "HSE06 single point in our DFT code, 4 runs (164 atoms): 440 to 667 s each on 16 vCPUs (AMD EPYC)."]}